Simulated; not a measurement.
{"series": "Ions by the loss of X from Te(O)X, in the gas", "what_changes": "the ligand X", "about": "These values are gathered from the members' own records, and the series may have further members that aren't given here. A pair of members is compared in the methods that have both. The methods disagree on it if two put it in opposite orders, each by more than any stated margin, and it's otherwise too close to tell if one is within that margin. Signs are counted likewise. A percentage is null where the mean size is within the margin. Agreement between methods doesn't show that they're right.", "quantities": [{"quantity": "the threshold at 0 K of dissociative attachment, with the electron on what is lost, in eV", "methods_and_checks": ["A threshold is the least energy that an electron has to bring for the parts at rest, with no barrier or resonance calculated, and a negative one means that the step gives out energy. Single points in PySCF, in a triple-zeta basis with diffuse functions (quadruple zeta for CCSD(T)), on ωB97X-D3(BJ) structures, with a shared spin–orbit shift and, unless the value is vertical, zero-point energy. A member may never have been made. Each ion has the lowest form that any start reached. Other isomers weren't searched for, and may lie lower. Thresholds of attachment aren't checked against measurements."], "members": [{"member": "e⁻ + TeOF → TeO + F⁻ (X = F)", "ωB97M-V": 0.36, "PBE0-D3(BJ)": 0.38, "r²SCAN-D4": 0.42, "B2GP-PLYP-D3(BJ)": 0.21, "CCSD(T)": 0.39}, {"member": "e⁻ + TeOCl → TeO + Cl⁻ (X = Cl)", "ωB97M-V": -1.03, "PBE0-D3(BJ)": -0.92, "r²SCAN-D4": -0.95, "B2GP-PLYP-D3(BJ)": -1.11, "CCSD(T)": -1.01}, {"member": "e⁻ + TeOBr → TeO + Br⁻ (X = Br)", "ωB97M-V": -1.27, "PBE0-D3(BJ)": -1.13, "r²SCAN-D4": -1.16, "B2GP-PLYP-D3(BJ)": -1.31, "CCSD(T)": -1.26}, {"member": "e⁻ + TeO(OH) → TeO + OH⁻ (X = OH, hydroxo)", "ωB97M-V": 1.03, "PBE0-D3(BJ)": 1.1, "r²SCAN-D4": 1.06, "B2GP-PLYP-D3(BJ)": 0.91, "CCSD(T)": 1.0}], "agreement": {"margin": 0.05, "all methods": {"on_each_member's_sign": {"agree": 4, "disagree": 0}, "on_each_pair's_order": {"agree": 6, "disagree": 0}}, "PBE0-D3(BJ) against ωB97M-V": {"on_each_member's_sign": {"agree": 4, "disagree": 0}, "on_each_pair's_order": {"agree": 6, "disagree": 0}, "mean_difference": 0.085, "mean_absolute_difference_as_percent_of_the_mean_size": 9.2, "mean_absolute_difference_in_changes_between_members_as_percent_of_their_mean_size": 4.8}, "r²SCAN-D4 against ωB97M-V": {"on_each_member's_sign": {"agree": 4, "disagree": 0}, "on_each_pair's_order": {"agree": 6, "disagree": 0}, "mean_difference": 0.07, "mean_absolute_difference_as_percent_of_the_mean_size": 7.6, "mean_absolute_difference_in_changes_between_members_as_percent_of_their_mean_size": 3.1}, "B2GP-PLYP-D3(BJ) against ωB97M-V": {"on_each_member's_sign": {"agree": 4, "disagree": 0}, "on_each_pair's_order": {"agree": 6, "disagree": 0}, "mean_difference": -0.0975, "mean_absolute_difference_as_percent_of_the_mean_size": 10.6, "mean_absolute_difference_in_changes_between_members_as_percent_of_their_mean_size": 4.5}, "CCSD(T) against ωB97M-V": {"on_each_member's_sign": {"agree": 4, "disagree": 0}, "on_each_pair's_order": {"agree": 6, "disagree": 0}, "mean_difference": 0.0075, "mean_absolute_difference_as_percent_of_the_mean_size": 2.4, "mean_absolute_difference_in_changes_between_members_as_percent_of_their_mean_size": 2.3}}}, {"quantity": "the threshold at 0 K of dissociative ionisation, in eV", "methods_and_checks": ["A threshold is the least energy that an electron has to bring for the parts at rest, with no barrier or resonance calculated, and a negative one means that the step gives out energy. Single points in PySCF, in a triple-zeta basis with diffuse functions (quadruple zeta for CCSD(T)), on ωB97X-D3(BJ) structures, with a shared spin–orbit shift and, unless the value is vertical, zero-point energy. A member may never have been made. Each ion has the lowest form that any start reached. Other isomers weren't searched for, and may lie lower. The check that follows covers only the members that are marked as within it. On 16 measured thresholds of dissociative ionisation (of halomethanes, three hydrides and three carbonyls), ωB97M-V is off by a mean of 0.25 eV (2.1%), which passes the limit of 3% that was set beforehand, as do its trends."], "members": [{"member": "e⁻ + TeOF → TeO⁺ + F + 2 e⁻ (X = F)", "ωB97M-V": 13.02, "PBE0-D3(BJ)": 13.04, "r²SCAN-D4": 13.16, "B2GP-PLYP-D3(BJ)": 12.71, "CCSD(T)": 12.88}, {"member": "e⁻ + TeOCl → TeO⁺ + Cl + 2 e⁻ (X = Cl)", "ωB97M-V": 11.89, "PBE0-D3(BJ)": 12.04, "r²SCAN-D4": 12.08, "B2GP-PLYP-D3(BJ)": 11.55, "CCSD(T)": 11.66}, {"member": "e⁻ + TeOBr → TeO⁺ + Br + 2 e⁻ (X = Br)", "ωB97M-V": 11.3, "PBE0-D3(BJ)": 11.57, "r²SCAN-D4": 11.62, "B2GP-PLYP-D3(BJ)": 11.07, "CCSD(T)": 11.15}, {"member": "e⁻ + TeO(OH) → TeO⁺ + OH + 2 e⁻ (X = OH, hydroxo)", "ωB97M-V": 12.07, "PBE0-D3(BJ)": 12.11, "r²SCAN-D4": 12.13, "B2GP-PLYP-D3(BJ)": 11.8, "CCSD(T)": 11.93}], "agreement": {"margin": 0.05, "all methods": {"on_each_member's_sign": {"agree": 4, "disagree": 0}, "on_each_pair's_order": {"agree": 5, "disagree": 0, "too_close_to_tell": 1}}, "PBE0-D3(BJ) against ωB97M-V": {"on_each_member's_sign": {"agree": 4, "disagree": 0}, "on_each_pair's_order": {"agree": 6, "disagree": 0}, "mean_difference": 0.12, "mean_absolute_difference_as_percent_of_the_mean_size": 1.0, "mean_absolute_difference_in_changes_between_members_as_percent_of_their_mean_size": 16.1}, "r²SCAN-D4 against ωB97M-V": {"on_each_member's_sign": {"agree": 4, "disagree": 0}, "on_each_pair's_order": {"agree": 5, "disagree": 0, "too_close_to_tell": 1}, "mean_difference": 0.177, "mean_absolute_difference_as_percent_of_the_mean_size": 1.5, "mean_absolute_difference_in_changes_between_members_as_percent_of_their_mean_size": 15.5}, "B2GP-PLYP-D3(BJ) against ωB97M-V": {"on_each_member's_sign": {"agree": 4, "disagree": 0}, "on_each_pair's_order": {"agree": 6, "disagree": 0}, "mean_difference": -0.287, "mean_absolute_difference_as_percent_of_the_mean_size": 2.4, "mean_absolute_difference_in_changes_between_members_as_percent_of_their_mean_size": 6.9}, "CCSD(T) against ωB97M-V": {"on_each_member's_sign": {"agree": 4, "disagree": 0}, "on_each_pair's_order": {"agree": 6, "disagree": 0}, "mean_difference": -0.165, "mean_absolute_difference_as_percent_of_the_mean_size": 1.4, "mean_absolute_difference_in_changes_between_members_as_percent_of_their_mean_size": 5.2}}}, {"quantity": "the threshold at 0 K of dissociative attachment, with the electron on what remains, in eV", "methods_and_checks": ["A threshold is the least energy that an electron has to bring for the parts at rest, with no barrier or resonance calculated, and a negative one means that the step gives out energy. Single points in PySCF, in a triple-zeta basis with diffuse functions (quadruple zeta for CCSD(T)), on ωB97X-D3(BJ) structures, with a shared spin–orbit shift and, unless the value is vertical, zero-point energy. A member may never have been made. Each ion has the lowest form that any start reached. Other isomers weren't searched for, and may lie lower. Thresholds of attachment aren't checked against measurements."], "members": [{"member": "e⁻ + TeOF → TeO⁻ + F (X = F)", "ωB97M-V": 1.95, "PBE0-D3(BJ)": 1.91, "r²SCAN-D4": 2.09, "B2GP-PLYP-D3(BJ)": 2.04, "CCSD(T)": 2.04}, {"member": "e⁻ + TeOCl → TeO⁻ + Cl (X = Cl)", "ωB97M-V": 0.81, "PBE0-D3(BJ)": 0.91, "r²SCAN-D4": 1.0, "B2GP-PLYP-D3(BJ)": 0.87, "CCSD(T)": 0.82}, {"member": "e⁻ + TeOBr → TeO⁻ + Br (X = Br)", "ωB97M-V": 0.22, "PBE0-D3(BJ)": 0.45, "r²SCAN-D4": 0.55, "B2GP-PLYP-D3(BJ)": 0.4, "CCSD(T)": 0.31}, {"member": "e⁻ + TeO(OH) → TeO⁻ + OH (X = OH, hydroxo)", "ωB97M-V": 0.99, "PBE0-D3(BJ)": 0.98, "r²SCAN-D4": 1.06, "B2GP-PLYP-D3(BJ)": 1.12, "CCSD(T)": 1.08}], "agreement": {"margin": 0.05, "all methods": {"on_each_member's_sign": {"agree": 4, "disagree": 0}, "on_each_pair's_order": {"agree": 6, "disagree": 0}}, "PBE0-D3(BJ) against ωB97M-V": {"on_each_member's_sign": {"agree": 4, "disagree": 0}, "on_each_pair's_order": {"agree": 6, "disagree": 0}, "mean_difference": 0.07, "mean_absolute_difference_as_percent_of_the_mean_size": 9.6, "mean_absolute_difference_in_changes_between_members_as_percent_of_their_mean_size": 17.1}, "r²SCAN-D4 against ωB97M-V": {"on_each_member's_sign": {"agree": 4, "disagree": 0}, "on_each_pair's_order": {"agree": 6, "disagree": 0}, "mean_difference": 0.182, "mean_absolute_difference_as_percent_of_the_mean_size": 18.4, "mean_absolute_difference_in_changes_between_members_as_percent_of_their_mean_size": 15.5}, "B2GP-PLYP-D3(BJ) against ωB97M-V": {"on_each_member's_sign": {"agree": 4, "disagree": 0}, "on_each_pair's_order": {"agree": 6, "disagree": 0}, "mean_difference": 0.115, "mean_absolute_difference_as_percent_of_the_mean_size": 11.6, "mean_absolute_difference_in_changes_between_members_as_percent_of_their_mean_size": 7.4}, "CCSD(T) against ωB97M-V": {"on_each_member's_sign": {"agree": 4, "disagree": 0}, "on_each_pair's_order": {"agree": 6, "disagree": 0}, "mean_difference": 0.07, "mean_absolute_difference_as_percent_of_the_mean_size": 7.1, "mean_absolute_difference_in_changes_between_members_as_percent_of_their_mean_size": 4.5}}}]}